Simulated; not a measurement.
{"formula": "BaTiO3", "space_group": "Amm2", "property": "spin–orbit splittings at the band edges", "method": {"name": "r²SCAN with spin–orbit coupling", "program": "dft", "known_error": "In our tests on 11 semiconductors with no atom heavier than tellurium, r²SCAN's split-off energies were typically 5% under the measured ones (in Carrier and Wei, arXiv:cond-mat/0403409), while its gaps are usually too narrow, and its spin splittings have had only one test against measurement (Sakano et al., arXiv:1205.3005)."}, "notes": ["The bands, and so the gap, were made self-consistent with spin–orbit coupling, with no atom moved.", "Coordinates of k are in the reciprocal axes of the conventional cell.", "The remaining notes are on the crystal's structure and ground state.", "The gap in r²SCAN is typically 20 to 30% too narrow, by our tests."], "structure": {"cell": {"a": 3.963, "b": 5.716, "c": 5.749}, "sites": [["Ba", "2a", 0, 0, 0], ["Ti", "2b", 0.5, 0, 0.4844], ["O", "2a", 0, 0, 0.5181], ["O", "4e", 0.5, 0.243, 0.2713]], "relaxed_in": "r²SCAN", "starting_structure": "a measured one from the Crystallography Open Database"}, "values": {"r²SCAN_gap_without_the_coupling_eV": 2.66, "r²SCAN_gap_with_the_coupling_eV": 2.66, "valence_top_at": "near k = (0.5, 0.99, 0)", "conduction_bottom_at": "Γ", "valence_spin_splitting_meV": 2, "valence_spin_splitting_coefficient_α_eV_Å": 0.07, "conduction_spin_splitting_meV": 0, "conduction_spin_splitting_coefficient_α_eV_Å": "under 0.05"}, "measured": ["Measured on BaTiO3 (P4mm): band gap 3.2 eV (undoped).", "Measured on BaTiO3 (tetragonal, P4mm): band gap 3.26 eV (298 K).", "Measured on BaTiO3 (P4mm): band gap 3.23 eV."], "ground_state": {"method": "r²SCAN", "program": "dft", "energy_above_hull_meV_per_atom": 0, "magnetic_order": "none"}, "notes_on_the_results": {"notes": ["Without the coupling, the valence edge at the zone-boundary point k = (0.5, 0, 1) has three levels within 215 meV. With it, the second pair of levels there lies 27 meV lower than the first, and the third 217 meV lower. The closest fit to one threefold level has a split-off energy of 19 meV. That doesn't count as a value, since unrelated levels can fit so small an energy by chance.", "Without the coupling, the conduction edge at Γ has three levels within 297 meV. With it, the second pair of levels there lies 230 meV higher than the first, and the third 301 meV higher. The closest fit to one threefold level has a split-off energy of 39 meV. That doesn't count as a value, since unrelated levels can fit so small an energy by chance.", "Spins at the valence edge: the band's two branches lie 1.5 meV apart. The edge lies 0.011 Å⁻¹ from the zone-boundary point k = (0.5, 0, 1), where time reversal makes them meet, and under 1 meV higher than the band there. Near that point they part by 2αk, with a linear coefficient α of 0.07 eV Å along [0 1 0] and next to nothing across it. The spins keep mostly to one axis, along [1 0 0]. Their component along it makes up 100% of their squared length, with each direction of k weighted by its splitting squared.", "Spins at the conduction edge: the band's two branches lie within 1 meV of each other. Near Γ they have no splitting that is linear in k, or one with a coefficient under 0.05 eV Å."]}, "run_times": {"this_property": ["r²SCAN+SOC single point with band energies (5 atoms, 128 k-points, with a search for the band edges): 24 s on 16 vCPUs (AMD EPYC)."]}}